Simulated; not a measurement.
{"formula": "C12H7N3OS", "space_group": "Cc", "property": "orbital make-up of the electronic states", "method": {"name": "r²SCAN+rVV10, with Löwdin's projections of the states", "program": "our DFT code", "known_error": "In our tests on 61 crystals, our DFT code and VASP agreed within 0.05 eV on a centre and 1 point on a share nine times in ten, but another choice of orbitals often changes a share by 10 to 60% of itself, and typically moves a centre by 0.1 eV, or by 0.3 for an early metal's d and 0.7 for a metal's p."}, "notes": ["Our DFT code projects the states on free atoms' orbitals, made orthogonal by Löwdin's method, and our own script averages over energy, so counts and shares are approximate.", "A shell's centre is the mean energy of the middle 80% of its filled states, over all its element's atoms, and its marks are the means around their 10% and 90% points. Its count includes its share of the bonds, so a formally empty shell has one too.", "What a shell has below the lowest energy that is counted, as in the 2s bands of N, O and F, is left out, so its count can be short.", "Energies are from the valence-band top, and states are counted down to −12 eV. A shell may have gaps between its marks, so its centre is a mean and needn't be a level. Weight in a distant band can pull a mark far out, and the centre too.", "The shares of the highest filled and the lowest empty state are means over any states that are degenerate with them. Those within 0.3 eV can differ, since a flatter band nearby can outweigh that state.", "The rest of the states lies in shells that aren't named, such as most elements' outer s, or in no orbital, as between the atoms.", "The remaining notes are on the crystal's structure and ground state.", "In a crystal of molecules, the gap in r²SCAN+rVV10 was typically 35 to 45% narrower than by G₀W₀ in our tests."], "structure": {"cell": {"a": 16.902, "b": 9.311, "c": 6.882, "beta": 103.66}, "sites": [["C", "4a", 0, 0.0442, 0], ["C", "4a", 0.0066, 0.2859, 0.1302], ["C", "4a", 0.0809, 0.0523, 0.9901], ["C", "4a", 0.0875, 0.2957, 0.1207], ["C", "4a", 0.0993, 0.3134, 0.6675], ["C", "4a", 0.1231, 0.1788, 0.0498], ["C", "4a", 0.1851, 0.3024, 0.714], ["C", "4a", 0.2242, 0.3615, 0.5722], ["C", "4a", 0.2337, 0.2437, 0.8868], ["C", "4a", 0.2669, 0.1291, 0.1978], ["C", "4a", 0.3496, 0.1413, 0.1554], ["C", "4a", 0.463, 0.3396, 0.5697], ["H", "4a", 0.1113, 0.0364, 0.4358], ["H", "4a", 0.1228, 0.3919, 0.1669], ["H", "4a", 0.3731, 0.0335, 0.1419], ["H", "4a", 0.3915, 0.1983, 0.2751], ["H", "4a", 0.3998, 0.3482, 0.5767], ["H", "4a", 0.4661, 0.4464, 0.9555], ["H", "4a", 0.4785, 0.1237, 0.687], ["O", "4a", 0.252, 0.0753, 0.3449], ["N", "4a", 0.0293, 0.3281, 0.6146], ["N", "4a", 0.2071, 0.1874, 0.0424], ["N", "4a", 0.2565, 0.41, 0.4562], ["S", "4a", 0.3385, 0.2364, 0.9227]], "relaxed_in": "r²SCAN+rVV10", "starting_structure": "a measured one from the Crystallography Open Database"}, "values": {"filled_shells": {"C 2p": {"electrons_per_atom": 2.7, "centre_eV": -4.95, "lower_mark_eV": -9.7, "upper_mark_eV": -1.1}, "H 1s": {"electrons_per_atom": 0.7, "centre_eV": -5.58, "lower_mark_eV": -9.7, "upper_mark_eV": -2.8}, "O 2p": {"electrons_per_atom": 4.6, "centre_eV": -3.64, "lower_mark_eV": -6.9, "upper_mark_eV": -1.2}, "N 2p": {"electrons_per_atom": 3.4, "centre_eV": -3.73, "lower_mark_eV": -9.0, "upper_mark_eV": -1.2}, "S 3p": {"electrons_per_atom": 3.8, "centre_eV": -3.09, "lower_mark_eV": -6.4, "upper_mark_eV": -0.3}}, "shares_within_0.3_eV_of_the_valence_band_top_percent": {"C 2p": 37, "N 2p": 33, "S 3p": 26, "H 1s": 2, "O 2p": 1, "the rest": 1}, "shares_within_0.3_eV_of_the_conduction_band_bottom_percent": {"C 2p": 60, "N 2p": 16, "O 2p": 9, "S 3p": 8, "H 1s": 3, "the rest": 4}, "shares_of_the_highest_filled_state_percent": {"C 2p": 42, "N 2p": 35, "S 3p": 20, "H 1s": 1, "O 2p": 1, "the rest": 1}, "shares_of_the_lowest_empty_state_percent": {"C 2p": 59, "N 2p": 15, "S 3p": 11, "O 2p": 8, "H 1s": 3, "the rest": 4}}, "ground_state": {"method": "r²SCAN+rVV10", "program": "our DFT code", "energy_above_hull_meV_per_atom": 303, "magnetic_order": "none"}, "run_times": {"this_property": ["Our DFT code, r²SCAN+rVV10 single point with density of states (48 atoms, 36 k-points, 441-point k-mesh for the density of states): 1.8 min on 16 vCPUs (AMD EPYC)."]}}